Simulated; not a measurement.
{"step": "C2* → 2 C*", "face": "RhAl(110)", "about": "Part of a network of reactions for the thermal atomic layer deposition of RhAl on itself. The slab was cut from the crystal at rev-vdW-DF2's lattice (a = 2.990 Å), and is 6.4 Å thick, with its lowest 50% of atoms held and Al and Rh outermost. In rev-vdW-DF2 it had the lowest surface energy of 8 endings of 5 low-index faces that aren't polar, each in its smallest cell, at chemical potentials midway between those of the film's equilibria with its two neighbouring solids. In rev-vdW-DF2's tests of this slab with Cl, CO and an adatom, a finer k-mesh than the energies' moved an energy of adsorption by up to 0.04 eV (2.3%), a wider cell (where the site was the same) by 0.009 eV (0.5%), and more held layers by 0.06 eV (3.7%), where the percentages are of those energies' mean size.", "method": "Plane-wave PAW DFT in our DFT code. rev-vdW-DF2 made the structures and vibrations, from starts that learned potentials proposed, and r²SCAN+rVV10, optB88-vdW and RPBE are single points on those structures. optB88-vdW is close kin to rev-vdW-DF2, so their agreement shows little, and RPBE has no dispersion, so it binds large fragments too weakly. A star marks what is adsorbed. Each fragment is alone in its cell on a clean face, where a film that grows is crowded and rough. Energies are electronic, with no zero-point energy unless they say so. The slab is Al32Rh32, with its lowest 32 atoms held, in a cell of 1.01 nm² by 20 Å, with a dipole correction. Its k-mesh is 2×2 shifted for structures and 3×3 for energies, which are extrapolated from a Gaussian smearing of 0.2 eV. Each energy had a search for lower electronic states. rev-vdW-DF2's also tested for a magnet, and the other methods have spin only where it found one. Wavenumbers are with the slab held still, so by the reduced mass the stretch of a bond to one of its atoms is too low, by up to about half where that atom is much the lighter. Reactants and products are each at their lowest found, and apart, from runs that aren't among those timed here. Atoms count as bonded within 1.22 times the sum of their covalent radii plus 0.1 Å, and hollows of different stacking aren't told apart.", "search": "The learned potential PET-MAD began 18 scans and 40 guesses with the bonds half made, and refined the lowest, which it also tried at 24 other places. Another learned potential climbed from 32 copies of the lowest tops. DFT tried 2 of the lowest paths, and a lower one may exist. Moves between sites and conformers are taken to be faster than the step. One calculator jumped between all these structures, which is the likely cause of any warning on its trajectory's energy.", "known_errors": ["Against 15 barriers of small molecules on Ru, Rh, Ir and NiAl, derived from measurements (three are those of functionals that match molecular beams, one of them RPBE), the mean absolute error was 0.41 eV (46% of the mean size) in rev-vdW-DF2, 0.50 (55%) in r²SCAN+rVV10, 0.35 (39%) in optB88-vdW and 0.16 (18%) in RPBE. On average rev-vdW-DF2 put the 7 from the gas 0.56 eV (77%) too low, the 5 splittings on the surface 0.29 eV (31%) too low and the 3 recombinations 0.28 eV (22%) too high. In rev-vdW-DF2, 29 differences between them of over 0.2 eV (0.87 on average) were 58% off, and 86% had the right sign. So rev-vdW-DF2 missed our pass mark (0.2 eV and 25%, with differences under 50% off and 85% right in sign). RPBE met it. Trends between faces are barely tested. No measured case had a halogen, a precursor or a large ligand, or was on Mo or a silicide.", "No measured case had B, Si, P, a bare cluster or a C–C scission, and the error in an energy of formation grows with each atom.", "A random 162 steps were searched again on PET-MAD alone, about three times as hard and from another seed. In rev-vdW-DF2 its top was over 0.1 eV lower (about 14% of a typical barrier) in 24, and that much higher in 11. Only 10 of the lower ones were converged saddles that lead to the products, and those were at most 0.5 eV lower.", "As a test of the program alone, VASP made r²SCAN+rVV10 single points on the same structures for 1099 steps of smaller fragments without spin. Its barriers differed from our DFT code's by a mean 0.004 eV (0.6% of their mean size), and by at most 0.03."], "outcome": "On the lowest proposed path DFT couldn't converge this step's saddle, so the barrier is only an estimate, which may be too high or too low. The top is no stationary point: DFT relaxed it with its reacting coordinates held where PET-MAD's path was highest, and with springs on any other bond within the adsorbate that was about to part. ", "reaction_energy_eV": {"rev-vdW-DF2": 1.93, "r²SCAN+rVV10": 2.07, "optB88-vdW": 1.87, "RPBE": 2.24, "range": "0.37 eV, 18% of their mean size (0.20 eV without RPBE)", "signs": "agree"}, "in_rev-vdW-DF2": {"apart": {"C2*": "C to 2 Al and 1 Rh (×2)", "C*": "C to 2 Al and 2 Rh"}, "at_the_top": {"bonds_to_the_slab_Å": {"C1–Rh(s)": [1.93, 1.93], "C1–Al(s)": [2.03], "C2–Al(s)": [1.93, 1.97], "C2–Rh(s)": [2.12, 2.21, 2.29]}, "bader_charge_e": -2.15, "bader_charges_e": {"C1": -0.71, "C2": -1.44}, "work_function_eV": {"clean": 5.05, "with_it": 4.96}, "d_band_centre_of_the_bonded_atoms_when_clean_eV": -1.71, "largest_move_of_a_slab_atom_Å": 0.74, "wavenumbers_cm-1": "133i 232 412 502 561 740"}}, "run_times": ["a search for a fragment's poses with the learned potential PET-MAD (66 atoms): 84 s on 16 vCPUs (AMD EPYC).", "a search for a step's saddles with the learned potential PET-MAD (66 atoms): 489 s on 16 vCPUs (Intel Xeon).", "rev-vdW-DF2 search for a saddle and its ends in our DFT code, with the learned potential PET-MAD choosing the steps (66 atoms): 1,143 s on 16 vCPUs (AMD EPYC).", "rev-vdW-DF2 relaxation of a slab in our DFT code (64 atoms): 21 s on 16 vCPUs (AMD EPYC).", "rev-vdW-DF2 single point on a slab in our DFT code, with a search for lower electronic states, 3 runs (64 to 66 atoms): 17 to 188 s each on 16 vCPUs (AMD EPYC).", "r²SCAN+rVV10 single point on a slab in our DFT code, with a search for lower electronic states, 2 runs (64 to 66 atoms): 75 to 86 s each on 16 vCPUs (AMD EPYC).", "optB88-vdW single point on a slab in our DFT code, with a search for lower electronic states, 2 runs (64 to 66 atoms): 20 to 27 s each on 16 vCPUs (AMD EPYC).", "RPBE single point on a slab in our DFT code, with a search for lower electronic states, 2 runs (64 to 66 atoms): 27 to 30 s each on 16 vCPUs (AMD EPYC).", "searches for saddles and their ends with a learned potential, and not DFT (66 atoms): 16 s on one shared H100.", "rev-vdW-DF2 force constants of an adsorbate by finite differences in our DFT code (66 atoms): 232 s on 16 vCPUs (Intel Xeon)."]}